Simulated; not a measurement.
{"material": "amorphous Si₇₆B₂₄ oxynitride with 76% N", "nominal_atomic_percent": {"B": 10.16, "N": 43.83, "O": 13.84, "Si": 32.17}, "how_its_cells_were_made": "The learned potential PET-MAD-S 1.6 cooled 6 melts of about 98 atoms (starting temperature 3700 to 4200 K) at 100 to 120 K/ps, with its pressure corrected to DFT's, to 45% of their starting temperature, and then to 300 K in a few ps. VASP, in r²SCAN+rVV10 without spin, then relaxed each glass's atoms and volume at 0 K. Springs kept the hot anions from pairing. So fast a quench leaves more disorder than a real glass has, and the composition may really crystallise or unmix.", "cell": "Number 1 of 6. One cell's values scatter about the glass's.", "atoms_in_the_cell": {"B": 10, "N": 44, "O": 13, "Si": 32}, "structure": {"method": "A learned potential's quench, last relaxed in r²SCAN+rVV10 by our DFT code.", "cubic_cell_side_angstrom": 10.258, "positions_angstrom": {"B": [[5.76, 5.35, 3.57], [1.42, 0.08, 7.36], [0.48, 2.33, 1.15], [1.16, 8.84, 2.6], [9.08, 7.57, 2.22], [2.49, 7.23, 1.38], [1.63, 0.53, 9.85], [10.06, 2.06, 7.44], [5.78, 4.98, 0.95], [8.4, 1.24, 1.88]], "N": [[6.35, 2.89, 7.88], [5.11, 2.31, 3.43], [3.25, 3.49, 1.16], [7.25, 9.64, 7.61], [9.62, 5.16, 4.96], [7.91, 3.7, 3.98], [1.18, 1.68, 7.11], [9.78, 1.49, 1.95], [2.93, 7.35, 7.58], [6.86, 1.51, 5.41], [3.86, 9.89, 4.1], [4.29, 1.72, 6.23], [2.41, 8.17, 2.48], [1.13, 10.06, 3.37], [2.59, 4.25, 6.05], [8.62, 7.64, 6.09], [1.04, 7.56, 9.44], [6.15, 9.02, 0.22], [2.09, 9.62, 6.12], [1.37, 1.96, 0.02], [3.29, 7.05, 4.84], [3.67, 2.91, 8.67], [0.01, 8.24, 1.83], [6.74, 9.04, 4.72], [0.56, 3.76, 1.7], [5.22, 5.47, 8.28], [6.08, 6.28, 0.48], [5.52, 4.71, 2.34], [7.67, 1.12, 3.15], [5.08, 5.02, 4.79], [2.21, 10.06, 8.71], [8.89, 9.21, 9.87], [9.1, 6.11, 2.4], [10.23, 9.58, 7.38], [9.18, 3.11, 6.83], [0.71, 7.54, 5.58], [7.86, 8.38, 2.23], [9.29, 10.09, 4.77], [5.79, 7.25, 6.39], [3.46, 7.63, 0.29], [1.71, 5.99, 1.54], [5.13, 7.82, 2.62], [6.95, 6.27, 4.0], [2.52, 1.78, 4.61]], "O": [[3.08, 4.44, 3.37], [10.24, 5.78, 7.57], [10.21, 2.33, 4.46], [7.32, 7.3, 8.66], [5.72, 3.91, 0.08], [7.81, 4.74, 8.92], [1.15, 9.91, 0.52], [4.94, 8.33, 8.46], [9.75, 5.67, 10.18], [7.35, 4.92, 6.43], [9.26, 1.39, 8.44], [1.69, 4.65, 9.31], [7.64, 0.84, 0.82]], "Si": [[10.11, 0.93, 3.61], [7.1, 8.37, 6.29], [2.11, 4.43, 1.99], [6.47, 8.7, 8.85], [6.7, 5.9, 9.17], [5.13, 7.73, 0.85], [9.9, 8.87, 5.88], [8.43, 5.32, 3.73], [0.66, 5.9, 9.04], [2.24, 0.1, 4.61], [6.27, 5.82, 5.67], [9.85, 6.39, 6.12], [7.66, 0.2, 4.56], [2.55, 2.56, 6.24], [4.19, 1.3, 4.52], [4.32, 3.49, 2.47], [8.93, 10.05, 8.32], [5.84, 1.82, 6.72], [3.34, 5.21, 4.95], [2.5, 3.24, 9.77], [3.74, 8.26, 3.56], [2.56, 8.3, 9.06], [2.3, 7.88, 6.06], [0.05, 5.41, 1.4], [6.81, 2.4, 3.88], [9.31, 3.48, 5.15], [0.16, 8.65, 0.18], [5.05, 3.76, 8.78], [6.66, 7.96, 3.38], [7.67, 9.45, 0.83], [7.79, 3.82, 7.58], [4.6, 6.95, 7.62]]}}, "density": {"method": "The volume that VASP's r²SCAN+rVV10 gave after the learned potential's quench.", "known_error": "It was 4% from the measured density (root mean square) in 45 oxide glasses and dense films.", "g_per_cm3": 2.82}, "thermal_conductivity": {"method": "Calculated by the harmonic theory of Allen and Feldman, in r²SCAN+rVV10 without spin, by our plane-wave PAW DFT code. That relaxed the cell's atoms again at its volume, to 0.003 eV/Å, and found its force constants by perturbation theory, at 500 eV and Γ. They were interpolated to 4×4×4 wavevectors, with the long-ranged forces of the Born charges. A mode's diffusivity sums its couplings to the others by the heat flux, and we gave that sum's delta function a Gaussian's standard deviation of 2 meV, which is four spacings of the lower half of the modes. The modes have Bose–Einstein statistics, and the structure is frozen at every temperature. Anharmonicity, the long free paths of sound waves, any electrons' heat and a film's interfaces are left out.", "known_error": "It usually reads low, and it failed its check on films. For about 55 bulk oxide glasses at room temperature, it gave a median 0.8 of the measured value, and 0.65 to 1.1 for eight in ten. About a quarter of those were measured as diffusivities, which we multiplied by our own heat capacities. For 19 oxide and nitride films the median was 0.8 too, but that range was 0.5 to 1.6, and it predicted the changes between one laboratory's films no better than assuming none. In–Zn and In–Ga–Zn oxides read 0.45 to 0.75, and no oxide of Hf or Zr could be checked. Other temperatures are nearly unchecked, and the cold values can be much lower still, as Si₃N₄'s was at 100 K.", "cautions": ["Some of these results are doubtful; see the notes after them."], "at_300_k_w_per_m_k": 1.2, "along_x_y_and_z_at_300_k_w_per_m_k": [1.18, 1.19, 1.23], "by_temperature_w_per_m_k": {"100 K": 0.417, "150 K": 0.685, "200 K": 0.9, "250 K": 1.07, "300 K": 1.2, "400 K": 1.38, "500 K": 1.49, "600 K": 1.57}, "notes_on_the_results": {"cautions": ["In this cell, halving or doubling the Gaussian changes the value at 100 K by 13%."]}}, "dielectric_response": {"method": "Perturbation theory in r²SCAN+rVV10 by our DFT code, on a shifted 2×2×2 mesh, with the ions' part from the harmonic modes at Γ. One soft mode can dominate that part in a cell.", "known_error": "These weren't themselves checked against measurements. In 356 oxide cells both constants were a median 2% above those of a method in VASP, whose static constant erred by about 25% against measured oxides. That one was 1.6 to 1.8 times too high for five of nine films with much La or Zr, and only 0.4 to 0.6 of the four highest measured constants, those of Nb₂O₅, SrTa₂O₆, LaLuO₃ and a bismuth borate.", "electronic_dielectric_constant": 3.71, "static_dielectric_constant": 7.38, "mean_born_charges_e": {"B": 2.21, "N": -2.3, "O": -1.93, "Si": 3.26}}, "run_times": ["r²SCAN+rVV10 relaxation, perturbation theory with a field and Allen–Feldman sums in our DFT code (99 atoms): 412 s on 16 vCPUs (AMD EPYC)."]}